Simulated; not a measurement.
{"film": "Cu", "face": "Cu(111)", "precursor": "Cu(P(CH3)3)(acac)", "co_reactants": ["O2"], "abbreviations": {"Hacac": "acetylacetone (enol), C5H8O2", "acac": "acetylacetonate, C5H7O2"}, "about": "A calculated cycle of thermal atomic layer deposition (ALD), in growth on one face of the film itself, so it says nothing of nucleation on another material. Its values are calculated, and use a measurement only where they say so. The precursor and the process may never have been tried, and volatility wasn't calculated. * marks an adsorbed species, (g) a gas and (s) a solid. Formulas show which atoms are joined, and no multiple bonds.", "caveat": "In rev-vdW-DF2's tests of this slab with Cl, CO and an adatom, a finer k-mesh than the energies' moved an energy of adsorption by up to 0.02 eV (1.4%), a wider cell (where the site was the same) by 0.03 eV (2.2%), and more held layers by 0.04 eV (3.0%), where the percentages are of those energies' mean size.", "series": ["Thermal ALD on Cu(111) with O2, in which the metal's precursor changes", "Thermal ALD on Cu(111) from Cu(P(CH3)3)(acac), in which the co-reactant changes", "Thermal ALD from Cu(P(CH3)3)(acac) and O2, in which the film or its face changes"], "conditions": "Cu(P(CH3)3)(acac) at 10 Pa for 2 s, then O2 at 100 Pa for 10 s, each followed by 5 s in vacuum.", "method": {"slab": "The slab was cut from the crystal at rev-vdW-DF2's lattice (a = 3.608 Å), and is 6.2 Å thick, with its lowest 50% of atoms held.", "dft": "Plane-wave PAW DFT in our DFT code. Each adsorbed fragment and each step was calculated alone on a slab about 11 to 14 Å wide. Learned potentials proposed poses and paths, and rev-vdW-DF2 gave the structures and the adsorbates' harmonic vibrations. r²SCAN+rVV10, optB88-vdW and RPBE are single points on those. optB88-vdW is close kin to rev-vdW-DF2, so their agreement shows little. RPBE has no dispersion, and can leave a molecule unbound on those structures, which acts as a false barrier to its landing, so its kinetics means little for bulky precursors.", "network": "The steps were listed by rule: the loss of each ligand, the scissions of small fragments, chosen transfers of H and of ligands, and the ways to volatile products. A step outside that list may be faster. A metal complex or silane that any of our cycles doses is taken only in the pose in which it lands, even where a step makes it on the face. Some have a form that is lower by 0.2 to about 2 eV, so such a step can be far too slow. A larger ligand breaks down only by the one or two routes that a rough search with the learned potential PET-MAD found easiest, and takes H in one order. That choice matters: for one Ru precursor, adding other cycles' carbon fragments cut the growth 7 to 600 times, and the precursor's own deposition thousands of times.", "rates": "Harmonic transition-state theory, on the adsorbates' own modes less a saddle's lowest, with those under 50 cm⁻¹ raised to that, and ideal gases with their full entropy. There's no tunnelling, and equivalent paths count once. Diffusion and a molecule's landing in its adsorbed state are assumed to have no barrier. An atom joins or leaves a solid, with no barrier, as a bare adatom. On a flat face a lone one usually lies well above the solid, so the last ligand may leave more easily at a real step or island. A metal atom can also do so with one of the face's O, as at a kink, and in a further run with one halogen. Either can give etching, which may or may not be real. Where DFT's layers of a compound film's own elements, or of Al or Zn, gather into islands, atoms also pass straight between those and the solids, which can speed etching as well as growth, though a step's values are a lone adatom's. Other atoms first have to leave theirs.", "simulation": "Our own mean-field rate equations, with 15 sites a nm² and nothing fitted to measurements, ran from the clean face for up to 100 cycles. Residues can go on building up for thousands, so even a growth that isn't marked as still changing may later fall, or stop. By-products never return, one with a metal, Si or B but no C or H leaves no faster than its vapour pressure in that functional allows (where it isn't also a reactant, and the calculated solids and 100 Pa of O2 can make it up; RPBE's is often many powers of ten above the others', and can give false etching), and the face keeps its structure. In a cycle, residues stay on top and block the face, and a solid that their chemical potentials favour is only noted. The precursor was also run by itself, on the steps that all its cycles on this face share, and once more with its metal's carbides, nitrides, oxides and phosphides free to grow and one atomic layer of the film within reach. Any carbon of its own can also become graphite, with no barrier, in a third such run, and in no other. In those three its own O, and its N except on a nitride, are crowded as its other fragments are. No other solid has a surface of its own, so the model can miss the growth of an oxide that ends a real window. The cycles ended sooner only where they repeated exactly, or were very slow to integrate. Any others are marked as still changing if their deposit varied by over 5% plus 0.005 atoms a nm² in the last 30, unless they swing. A swing's mean can depend on the time steps. Bare foreign adatoms that are under 1e-20 a site name no solid, unless the face also holds islands of them, or bare carbon chains.", "crowding": "A fragment's binding weakens as in DFT's layers of it, or of one with the same two or more atoms other than H, and steeply beyond the densest, which a small cell can make too sharp for a large ligand. Any other, and NH3, is raised by the layer's spreading pressure times its van der Waals footprint, and if it's volatile by at most its binding. Any attraction in DFT's layers is left out, unless single atoms gather into islands. A gas with a calculated vapour pressure counts as volatile above 1e-4 Pa, a sharp switch that can itself start or stop the growth. Only this cycle's own layers lend their curves, so another cycle on this face may crowd the same fragment differently. A molecule that may lie on top of the layer takes almost no room, so one that evaporates slowly can pile up past a layer. A metal complex's saddle is raised as its reactants are, and any other by the mean of its two sides. There are no hydrogen bonds between unlike species, so NH3 and H2O are hindered too much. In 5678 of our rev-vdW-DF2 calculations of a fragment or a saddle in a layer of another, made after this rule was chosen, the mean rise was 0.52 eV, and 0.80 eV by this rule, whose mean error was 0.50 eV (77% of the rises' mean size). 40% of those layers were of O, CO, Cl or F, and 75% on pure metals. A full layer can jam, since a step's products need their whole size in it, which can give a false lack of growth. Growth can be very sensitive to those sizes: making one residue 7% smaller cut one cycle's a hundredfold, and giving fragments that differ only in H their own sizes, in place of one, moved some onsets by over 200 K, in several functionals alike. The model also assumes that H crowds only H, that bare metal atoms crowd only each other, that a co-reactant's own O, N, halogen, Si, B, Al or Zn species crowd only each other (but for O beside a halide or oxide precursor), and that all the rest crowd each other. In DFT's layers those groups do crowd each other. The assumption stands in for a real layer's defects and for reactions on top of it, so the groups' amounts can add up to more than a real face holds. One further run has a single group. Where a layer was calculated in two cells, and its lone fragment binds more strongly in the wider one than in the narrower, that gain is left out, as is any smaller repulsion."}, "checks_against_measurements": ["This model missed our pass mark against published processes (70% of each outcome right, and temperatures within 50 K, better than guessing their median and 75% in order). So did an earlier version, whose cases guided its changes. It ran at its own doses, on flat faces, and is fitted to no case, but wasn't built blind to any. Growth counted, self-limited or not, at any temperature that the paper tried, unless one foreign solid stayed favoured. The figures are rev-vdW-DF2's. Its new cases are too few for a pass. Of 6 processes that grew the metal, it grew it in 3, but all of those are just old cases with one more dose. In 6 that grew an oxide or a nitride, it grew no metal, but nothing else either. For 7 precursors, its temperatures of decomposition were a mean 219 K from the published ones (42% of the absolute temperature; +162 K with its sign), or 120 K (23%; +40 K) if their carbon can become graphite, against 85 K for guessing their median. Many of the published ones are only upper bounds, and one is disputed. On the old cases, which are no test of the changes, it grew the metal in 19 of the 24 that did (RPBE in 4, and rev-vdW-DF2 in 2 if every adsorbate crowds every other), and wrongly in 3 of the 11 that didn't. It was off by 78 K (16%; +58 K) in 18 lowest reported temperatures of growth, against 47 K for guessing, and by 267 K (50%; +255 K) in 8 of decomposition, or 126 K (24%; +37 K) with graphite, against 86 K. Temperatures outside 50 to 650 °C count as those ends, and without graphite 9 of the 15 precursors didn't decompose below 650 °C. Most of the processes that grew the metal burn the ligands of Ru, Rh or Ir, and none confirms the model's growth from a chloride, or of a silicide or an aluminide.", "The model also missed our pass mark on published processes for Co, Cu, Ni, Pt, W and four nitrides, with no silicide or aluminide among them. They were listed beforehand, but the model was then changed after runs on closely related cycles, and a few weren't calculated. In rev-vdW-DF2 it grew the metal in 13 of 15 that did (7 if every adsorbate crowds every other, and 4 in RPBE), though two of those were only a Cu precursor's own decomposition. The count stayed at 13 until more of nitrogen's steps were added, which made it 14, but that came after these results had been seen, so the gain is no test. It grew the metal in just 2 of 12 more that had been set aside as poorer tests. It grew a conducting nitride in 2 of 10 that did, and only from 450 °C. Of 28 that gave an oxide, another nitride or nothing, it wrongly grew the conductor in 11 (4 with that crowding), and nothing in 14. With O₂ or O₃ as the only co-reactant, all 12 processes of Co, Cu, Ni and W really gave oxides, but it gave the metal in 7. It was off by a mean 122 K (23% of the absolute temperature; +89 K with its sign) in 11 lowest reported temperatures of growth, most of all on the nitrides, against 79 K for guessing their median. In 11 temperatures of decomposition, many only bounds and none on Cu or Ni, it was off by 264 K (51%; +264 K), or 135 K (26%; +84 K) with graphite, against 66 K. Those figures count as 650 °C the 2 that didn't grow below that, and the 7 that didn't decompose (1 with graphite).", "Against the tabulated enthalpies of 26 whole reactions of 12 precursors (halides, carbonyls and RuO₄), for each molecule of precursor, the mean absolute error was 1.57 eV (47% of the mean size) in rev-vdW-DF2, 1.59 (47%) in r²SCAN+rVV10, 1.94 (57%) in optB88-vdW and 1.76 (52%) in RPBE. Every one was too far uphill in every method, so the methods' spread doesn't show this error. VASP repeated three of them in all but RPBE, and was a further 0.05 to 0.36 eV uphill (2% to 13% of the error). In rev-vdW-DF2, 93 differences between them of over 0.3 eV (5.1 on average) were 15% off, and 95% had the right sign. So rev-vdW-DF2 missed our pass mark (0.5 eV and 15%). For 3 that burn two precursors' ligands, the mean absolute error was 5.53 eV (8.9% of the mean size) in rev-vdW-DF2, 4.46 (7.1%) in r²SCAN+rVV10, 5.67 (9.1%) in optB88-vdW and 4.88 (7.8%) in RPBE. So rev-vdW-DF2 missed our pass mark (the same).", "Against 15 barriers of small molecules on Ru, Rh, Ir and NiAl, derived from measurements (three are those of functionals that match molecular beams, one of them RPBE), the mean absolute error was 0.41 eV (46% of the mean size) in rev-vdW-DF2, 0.50 (55%) in r²SCAN+rVV10, 0.35 (39%) in optB88-vdW and 0.16 (18%) in RPBE. On average rev-vdW-DF2 put the 7 from the gas 0.56 eV (77%) too low, the 5 splittings on the surface 0.29 eV (31%) too low and the 3 recombinations 0.28 eV (22%) too high. In rev-vdW-DF2, 29 differences between them of over 0.2 eV (0.87 on average) were 58% off, and 86% had the right sign. So rev-vdW-DF2 missed our pass mark (0.2 eV and 25%, with differences under 50% off and 85% right in sign). RPBE met it. Trends between faces are barely tested. No measured case had a halogen, a precursor or a large ligand, or was on Mo or a silicide.", "Against 9 binding energies of H, O and small molecules on Ru, Rh and Ir, derived from measurements, the mean absolute error was 0.33 eV (29% of the mean size) in rev-vdW-DF2, 0.49 (43%) in r²SCAN+rVV10, 0.33 (29%) in optB88-vdW and 0.29 (25%) in RPBE. In rev-vdW-DF2, all of them were too strong. RPBE's error is mostly that of NH₃ and two alkanes, which it binds too weakly or not at all. In rev-vdW-DF2, 7 differences between them of over 0.2 eV (0.61 on average) were 25% off, and 100% had the right sign. So rev-vdW-DF2 missed our pass mark (0.2 eV and 25%, with differences under 50% off and 85% right in sign). Trends between faces are barely tested. No measured case had a halogen, a precursor or a large ligand, or was on Mo or a compound."], "this_network": {"fragments": 91, "steps": {"with a saddle": 161, "with no saddle on their lowest proposed path": 1, "with an estimated top": 2}, "layers": 13}, "how_steps_are_given": "Each functional's list is the reaction energy and the barrier (electronic, in eV), and log10 of the rate constant per second at 200, 300 and 400 °C. All are for the bare face, and count from reactants that lie apart, so crowding changes them. A rate is the constant times each reactant's coverage, and a landing's is for one site at its dose's pressure. The bonds and the prefactor are rev-vdW-DF2's, and the prefactor goes with the electronic barrier at 300 °C. The lists of fastest steps rank only scissions, chosen transfers and desorption, and not additions or most other reverse steps, which may be faster.", "cycle": {"simulation": "rev-vdW-DF2's at 75 °C", "outcome": "unlimited growth, with solid C favoured", "its last cycle's balance for each Cu atom, to two figures, without traces but with side reactions, which an endless supply of gas can make huge": "1.9 Cu(P(CH3)3)(acac)(g) + 0.16 O2(g) → Cu(s) + 0.92 Cu(acac)2(g) + 1.9 P(CH3)3(g) + 0.082 CO2(g) + 0.12 H2O(g)", "route": "One closed route along that cycle's net flows, for one unit of Cu. Others run beside it, so its net reaction needn't be the balance. On balance this route takes up no O2.", "net": {"reaction": "2 Cu(P(CH3)3)(acac)(g) → Cu(s) + Cu(acac)2(g) + 2 P(CH3)3(g)", "electronic energy, and free energy at 200, 300 and 400 °C with each gas at 1 bar, in eV": {"rev-vdW-DF2": [0.54, -0.07, -0.18, -0.28], "r²SCAN+rVV10": [0.28, -0.33, -0.44, -0.55], "optB88-vdW": [0.55, -0.06, -0.17, -0.28], "RPBE": [0.63, 0.02, -0.09, -0.19]}, "agreement": "The functionals agree on the sign at 300 °C, where they differ by up to 0.35 eV, or 159% of its mean size.", "by_other_methods": {"about": "Enthalpy at 298 K, partly from measurement. The gases and the solid's free atoms are in each method, in Gaussians, with rev-vdW-DF2's vibrations. The atoms condense by their elements' measured enthalpies of sublimation (CRC Handbook, 2000), and a compound forms from its elements in rev-vdW-DF2. It has no spin–orbit coupling, whose lowering of a heavy atom would put deposition further downhill. No rate or simulation uses it. Against the tabulated enthalpies of 12 reductions of gaseous halides and oxides by H₂, the mean absolute error was 0.46 eV (20% of the mean size) in ωB97M-V, 0.55 (23%) in ωB97M(2) and 0.35 (15%) in CCSD(T). So ωB97M-V missed our pass mark (0.5 eV and 15%). On the 26 reactions by which the slabs' methods were checked, the mean absolute error was 0.72 eV (21% of the mean size) in ωB97M-V, 0.85 (25%) in ωB97M(2) and 0.32 (9.4%) in CCSD(T). On the 3 that burn ligands, the mean absolute error was 1.68 eV (2.7% of the mean size) in ωB97M-V, 1.68 (2.7%) in ωB97M(2) and 0.32 (2.1%) in CCSD(T) (on the 1 that gave a value). No scored case had Rh or Ir.", "enthalpy_at_25_°C_eV": {"ωB97M-V": 0.35, "ωB97M(2)": 1.18}}}, "doses": [{"dose": "Cu(P(CH3)3)(acac)", "sum": "2 Cu(P(CH3)3)(acac)(g) → Cu(s) + Cu(acac)2(g) + 2 P(CH3)3(g)", "steps": [{"step": "Cu(P(CH3)3)(acac)(g) → Cu(P(CH3)3)(acac)*", "times": "2", "rev-vdW-DF2": [-1.8, 0.0, 3.7, 3.7, 3.6], "r²SCAN+rVV10": [-2.34, 0.0, 3.7, 3.7, 3.6], "optB88-vdW": [-2.01, 0.0, 3.7, 3.7, 3.6], "RPBE": [0.26, 0.26, -4.7, -4.1, -3.6]}, {"step": "Cu(P(CH3)3)(acac)* → Cu(acac)* + P(CH3)3*", "times": "2", "rev-vdW-DF2": [-0.07, 0.37, 8.0, 8.7, 9.2], "r²SCAN+rVV10": [-0.1, 0.32, 8.6, 9.2, 9.6], "optB88-vdW": [0.0, 0.39, 7.8, 8.6, 9.1], "RPBE": [-0.36, 0.61, 5.4, 6.6, 7.4], "bonds_at_the_saddle": "Cu–P 2.53 Å", "log10_prefactor": 12.0}, {"step": "Cu(acac)* → Cu* + acac*", "rev-vdW-DF2": [0.57, 0.67, 5.7, 7.0, 7.8], "r²SCAN+rVV10": [0.52, 0.65, 5.9, 7.1, 7.9], "optB88-vdW": [0.53, 0.62, 6.3, 7.4, 8.2], "RPBE": [0.96, 1.08, 1.3, 3.3, 4.7], "bonds_at_the_saddle": "Cu–O 2.54 Å", "log10_prefactor": 12.8}, {"step": "Cu(acac)* + acac* → Cu(acac)2*", "rev-vdW-DF2": [0.04, 0.14, 10.9, 11.1, 11.3], "r²SCAN+rVV10": [0.05, 0.14, 10.8, 11.1, 11.3], "optB88-vdW": [-0.02, 0.09, 11.4, 11.6, 11.7], "RPBE": [0.54, 0.54, 7.2, 8.2, 9.0], "bonds_at_the_saddle": "Cu–O 2.41 Å", "log10_prefactor": 12.4}, {"step": "Cu(acac)2* → Cu(acac)2(g)", "rev-vdW-DF2": [1.55, 1.55, 1.6, 4.4, 6.4], "r²SCAN+rVV10": [2.0, 2.0, -3.2, 0.4, 2.9], "optB88-vdW": [1.8, 1.8, -1.0, 2.2, 4.5], "RPBE": [-0.94, 0.0, 13.0, 13.1, 13.1], "log10_prefactor": 18.0}, {"step": "P(CH3)3* → P(CH3)3(g)", "times": "2", "rev-vdW-DF2": [1.46, 1.46, 1.7, 4.2, 6.0], "r²SCAN+rVV10": [1.77, 1.77, -1.5, 1.5, 3.7], "optB88-vdW": [1.51, 1.51, 1.2, 3.8, 5.6], "RPBE": [0.48, 0.48, 12.2, 12.8, 13.1], "log10_prefactor": 17.1}, {"step": "Cu* → Cu(s)", "reaction_energy_eV": {"rev-vdW-DF2": -0.81, "r²SCAN+rVV10": -0.97, "optB88-vdW": -0.76, "RPBE": -0.7}}]}]}, "competing_reactions": {"fastest_steps_of_each_reactant_and_ligand": {"Cu(P(CH3)3)(acac)*": [{"step": "Cu(P(CH3)3)(acac)* → Cu(P(CH3)3)* + acac*", "rev-vdW-DF2": [0.33, 0.37, 9.1, 9.7, 10.2], "r²SCAN+rVV10": [0.28, 0.33, 9.5, 10.1, 10.5], "optB88-vdW": [0.36, 0.37, 9.0, 9.7, 10.2], "RPBE": [0.06, 0.37, 9.0, 9.7, 10.2], "bonds_at_the_saddle": "Cu–O 2.34 Å", "log10_prefactor": 13.0}, {"step": "Cu(P(CH3)3)(acac)* + O* → Cu(CH3C(O)CHC(CH2)O)(P(CH3)3)* + OH*", "rev-vdW-DF2": [-0.23, 0.44, 8.8, 9.3, 9.7], "r²SCAN+rVV10": [-0.44, 0.42, 8.9, 9.5, 9.9], "optB88-vdW": [-0.15, 0.49, 8.2, 8.9, 9.4], "RPBE": [0.11, 0.65, 6.5, 7.4, 8.1], "bonds_at_the_saddle": "C–H 1.42 Å, H–O 1.20 Å", "log10_prefactor": 13.2}, {"step": "Cu(P(CH3)3)(acac)* → Cu(acac)* + P(CH3)3*", "values": "as above"}, {"step": "Cu(P(CH3)3)(acac)* → Cu(P(CH3)3)(acac)(g)", "rev-vdW-DF2": [1.8, 1.8, -0.5, 2.7, 4.9], "r²SCAN+rVV10": [2.34, 2.34, -6.2, -2.0, 1.0], "optB88-vdW": [2.01, 2.01, -2.7, 0.9, 3.4], "RPBE": [-0.26, 0.0, 13.0, 13.1, 13.1], "log10_prefactor": 18.6}], "O2*": [{"step": "O2* → 2 O*", "rev-vdW-DF2": [-2.51, 0.09, 12.3, 12.4, 12.5], "r²SCAN+rVV10": [-2.81, 0.12, 12.0, 12.2, 12.4], "optB88-vdW": [-2.51, 0.08, 12.4, 12.6, 12.6], "RPBE": [-2.35, 0.13, 11.9, 12.1, 12.3], "bonds_at_the_saddle": "O–O 1.74 Å", "log10_prefactor": 13.3}, {"step": "O2* → O2(g)", "rev-vdW-DF2": [0.99, 0.99, 6.3, 8.0, 9.2], "r²SCAN+rVV10": [1.16, 1.16, 4.5, 6.6, 8.0], "optB88-vdW": [1.06, 1.06, 5.6, 7.4, 8.7], "RPBE": [0.18, 0.18, 13.0, 13.1, 13.1], "log10_prefactor": 16.8}], "acac*": [{"step": "acac* + O* → CH3C(O)CHC(CH2)O* + OH*", "rev-vdW-DF2": [-0.13, 0.46, 8.0, 8.6, 9.1], "r²SCAN+rVV10": [-0.33, 0.42, 8.5, 9.0, 9.4], "optB88-vdW": [-0.01, 0.51, 7.5, 8.2, 8.7], "RPBE": [0.37, 0.72, 5.2, 6.3, 7.1], "bonds_at_the_saddle": "C–H 1.44 Å, H–O 1.20 Å", "log10_prefactor": 12.7}, {"step": "acac* → CH3C(O)CHC(CH2)O* + H*", "rev-vdW-DF2": [0.44, 1.16, 1.4, 3.2, 4.5], "r²SCAN+rVV10": [0.18, 1.05, 2.5, 4.1, 5.3], "optB88-vdW": [0.57, 1.29, -0.1, 2.0, 3.5], "RPBE": [0.95, 1.57, -3.0, -0.4, 1.4], "bonds_at_the_saddle": "C–H 1.68 Å", "log10_prefactor": 13.4}, {"step": "acac* → CH3C(CH)O* + CH3CO*", "rev-vdW-DF2": [1.1, 1.28, -0.8, 1.4, 3.1], "r²SCAN+rVV10": [1.03, 1.26, -0.6, 1.6, 3.2], "optB88-vdW": [1.2, 1.38, -1.9, 0.6, 2.3], "RPBE": [1.09, 1.5, -3.2, -0.5, 1.4], "bonds_at_the_saddle": "C–C 2.19 Å", "log10_prefactor": 12.7}], "P(CH3)3*": [{"step": "P(CH3)3* → P(CH3)3(g)", "values": "as above"}, {"step": "P(CH3)3* → P(CH3)2* + CH3*", "rev-vdW-DF2": [0.85, 1.66, -4.4, -1.4, 0.7], "r²SCAN+rVV10": [0.63, 1.66, -4.4, -1.4, 0.8], "optB88-vdW": [0.95, 1.71, -4.9, -1.8, 0.4], "RPBE": [1.01, 1.84, -6.2, -2.9, -0.5], "bonds_at_the_saddle": "C–P 2.58 Å", "log10_prefactor": 13.3}]}, "the_precursor_alone": {"about": "One dose and purge of the precursor on the clean face at 400 °C, in rev-vdW-DF2's simulation.", "gases_given_off_less_taken_up_per_nm2": {"Cu(P(CH3)3)(acac)(g)": -88, "P(CH3)3(g)": 88, "Cu(acac)2(g)": 38, "CH2CO(g)": 6.7, "Hacac(g)": 5.1, "H2O(g)": 2.6, "CH3CCH(g)": 2.4}, "left_on_each_nm2": {"CH3C(C)O*": 2.9, "CH2CC*": 1.2, "O*": 1.1, "CH3CC*": 0.084, "CH3C(CH)O*": 0.054}, "one_of_its_routes": "Cu(P(CH3)3)(acac)(g) → 1/2 Cu(s) + 1/2 Cu(acac)2(g) + P(CH3)3(g)", "steps": [{"step": "Cu(P(CH3)3)(acac)(g) → Cu(P(CH3)3)(acac)*", "values": "as above"}, {"step": "Cu(P(CH3)3)(acac)* → Cu(acac)* + P(CH3)3*", "values": "as above"}, {"step": "Cu(acac)* → Cu* + acac*", "times": "1/2", "values": "as above"}, {"step": "Cu(acac)* + acac* → Cu(acac)2*", "times": "1/2", "values": "as above"}, {"step": "Cu(acac)2* → Cu(acac)2(g)", "times": "1/2", "values": "as above"}, {"step": "P(CH3)3* → P(CH3)3(g)", "values": "as above"}, {"step": "Cu* → Cu(s)", "times": "1/2", "values": "as above"}]}, "by_thermodynamics": {"about": "Each reactant's most favourable overall reaction by itself or with the film, whatever its rate, among the calculated solids and this network's gases, by rev-vdW-DF2's free energy at 300 °C.", "Cu(P(CH3)3)(acac)": {"reaction": "2 Cu(s) + Cu(P(CH3)3)(acac)(g) → Cu3P(s) + 3 C(s) + CO2(g) + 4 CH4(g)", "electronic energy, and free energy at 200, 300 and 400 °C with each gas at 1 bar, in eV": {"rev-vdW-DF2": [-2.34, -4.97, -5.47, -5.94], "r²SCAN+rVV10": [-2.42, -5.05, -5.55, -6.03], "optB88-vdW": [-2.23, -4.86, -5.36, -5.83], "RPBE": [-2.19, -4.82, -5.31, -5.79]}, "agreement": "The functionals agree on the sign at 300 °C, where they differ by up to 0.24 eV, or 4% of its mean size."}, "O2": {"reaction": "4 Cu(s) + O2(g) → 2 Cu2O(s)", "electronic energy, and free energy at 200, 300 and 400 °C with each gas at 1 bar, in eV": {"rev-vdW-DF2": [-2.82, -2.08, -1.93, -1.79], "r²SCAN+rVV10": [-2.95, -2.21, -2.06, -1.92], "optB88-vdW": [-3.21, -2.47, -2.33, -2.18], "RPBE": [-1.99, -1.24, -1.1, -0.95]}, "agreement": "The functionals agree on the sign at 300 °C, where they differ by up to 1.23 eV, or 66% of its mean size."}}, "decomposition_in_the_gas": {"method": "Single points in Gaussian bases in our DFT code, on PBE0-D3(BJ) structures, for the single steps that a search with the learned potential OrbMol-v2 found likeliest. Saddles have transition-state theory's rates, and bonds that break without one a ceiling, from rejoining at every collision. The rates are for 10 Pa of the vapour in 100 Pa of N2, and are forward ones alone, so less is lost where the products rejoin. Surfaces, chains and routes of several steps aren't counted, and can be far faster. Against 5 measured rates of silanes' and aluminium alkyls' eliminations at high pressure, the rates were off by a mean factor of 18.1 in ωB97M-V, 19.8 in PBE0-D3(BJ) and 86.0 in r²SCAN-D4. As free-energy barriers, in ωB97M-V, 8 differences between them of over 0.2 eV (0.68 on average) were 29% off, and 100% had the right sign. So ωB97M-V missed our pass mark (tenfold, with differences under 50% off and 85% right in sign). No transition metal's rate was checked, nor the slowing at low pressure. These rates aren't in the simulation.", "Cu(P(CH3)3)(acac)": {"fastest_at_400_°C": "Cu(P(CH3)3)(acac) → Cu(acac) + P(CH3)3", "log10 of a ceiling on the calculated channels' forward rate per second at 200, 300 and 400 °C": {"ωB97M-V": [-0.7, 2.6, 4.8], "PBE0-D3(BJ)": [-2.0, 1.4, 3.9], "r²SCAN-D4": [-4.5, -0.6, 2.1], "ωB97M(2)": [-3.0, 0.6, 3.1], "CCSD(T)": [-1.6, 1.8, 4.1]}}, "O2": {"fastest_at_400_°C": "O2 → 2 O", "log10 of a ceiling on the calculated channels' forward rate per second at 200, 300 and 400 °C": {"ωB97M-V": [-48.3, -38.7, -32.0], "PBE0-D3(BJ)": [-49.1, -39.4, -32.5], "r²SCAN-D4": [-51.4, -41.2, -34.1], "ωB97M(2)": [-47.9, -38.4, -31.7], "CCSD(T)": [-45.8, -36.6, -30.2]}}}}, "simulated_growth": {"about": "Simulated every 25 °C. Growth is the metal's atoms a nm² in the last cycle, and counts from 0.15. It's unlimited, as in chemical vapour deposition, if it's over 30 or if a dose of the precursor by itself still deposits over a quarter as much after 200 to 1,900 s of it, on the shared steps, which lack any traps or routes that this cycle's add. That deposit may then still be changing, by tenfold or more. What one reactant deposits otherwise is named at about that share, and etching is a net loss of the metal. Such rates assume an endless supply of gas. Self-limited growth needn't be saturated, since the cycle may clear the residues that stop a reactant by itself. A window is where growth is self-limited, the metal's share of the deposit is within 9 at.% of the film's, the precursor doesn't go on depositing with its residues, and no foreign solid is named. One is named only if it's favoured at the end of every dose (in unlimited growth, of the precursor's), among the elements and the incomplete set of compounds, nearly all binary, that were calculated. The face also has to hold over one atom a nm² of each of its foreign elements, even if only in whole ligands, so a solid may be favoured within a window too. Of several, the one that gains most for each of its atoms is named, though another may be more stable. Wherever growth passed those tests as self-limited, up to five cycles were also run with the precursor's dose 100 times as long, and likewise with that of any co-reactant with Al or Zn. The precursor's part of a deposit is its metal, and that co-reactant's is all the rest. Unless that part was then under 4.5 atoms a nm², or under 7.5 times the usual growth, whole runs followed with the dose 10 and 100 times as long, and one that swings gives its mean. A rise from one length to the next is steep if each usual dose's length adds over 0.15 atoms a nm², and over a quarter of the usual growth. Growth doesn't count as self-limited where that part passes 45 atoms a nm² (80 for the precursor on a metal, with a co-reactant of Si or B, or with one of Al or Zn where the precursor alone deposits under 0.15) with or after a steep rise, even if it then levels off. Where the hundredfold dose gave under 45, but over 13.5 and over 22.5 times the usual growth, a dose 1,000 times as long was run too, which counts only if its own rise is steep. All those runs start from the clean face, which a longer dose can poison sooner, so a rise can be missed. The amounts are given up to 400 °C, and not for the further runs. All four functionals put every checked deposition from a halide, a carbonyl or RuO4 too far uphill, by about half of its enthalpy's mean size, so a lack of growth, or etching, may be false even where they agree.", "doubt": "With O2 or O3 alone, all 12 checked published processes of Co, Cu, Ni and W gave oxides, which can't grow in these cycles, so the growth of metallic Cu is probably false. At 200 °C in r²SCAN+rVV10 the deposit rises in step with the precursor's dose, though the precursor alone deposits almost nothing. That run has only the shared steps, and may crowd the precursor's own O, N or Si differently, so either result may be false. The precursor's carbon has no sink in the model's main runs, so any that stays shuts the face, and limits the growth by assumption. A lack of deposition by the precursor alone, or a window's upper end, is therefore no sign that it's stable. In the other limit, if its carbon can also become graphite with no barrier, which may be too easy, the precursor alone first goes on depositing at 50 °C in rev-vdW-DF2. Only bare C atoms and chains become graphite, so any other fragments can jam the face, and delay that by over 100 K. Near or below the simulated amounts of O*, DFT's layers rebuild the face or react, so their saturation is unsure, and a real face may go on reacting.", "rev-vdW-DF2": {"outcomes": {"50 °C": "no growth of Cu, with solid C favoured", "75 to 650 °C": "unlimited growth, with solid C favoured"}, "°C": [100, 150, 200, 250, 300, 350, 400], "Cu in a cycle": [130, 2000, 71000, 14000, 1000, 600, 2300], "Cu from the precursor alone, with no sink for its carbon": [19000, 2100, 0.0054, 0, 0.014, 0.017, 0], "Cu from the precursor alone, if its residues can form solids, and its carbon graphite, with no barrier": [19000, 2100, 0.0055, 0, 0.014, 0.017, 0], "still_changing_in_the_last_cycle": "550 to 600 °C", "earlier_cycles_that_did_grow_where_the_last_doesn't,_if_ten_or_more": {"50 °C": 49}, "C left in broken ligands by its first dose": [0.78, 3.4, 10, 17, 17, 14, 13], "at_50_°C_where_the_cycles_give_no_growth": {"left_on_each_nm2": {"O*": 8.8, "CH3C(O)O*": 4.6, "CuO(acac)*": 0.54}, "most_limiting_step": "Cu(P(CH3)3)(acac)* + O* → Cu(CH3C(O)CHC(CH2)O)(P(CH3)3)* + OH*, in the dose and purge of Cu(P(CH3)3)(acac). Its barrier on the bare face is 0.44 eV. Made ten times faster both ways, it raises the growth a few cycles later from 0.048 to 0.41, the most of 25 tried that pile up no residue. Over the last 20 of 200 more cycles the mean growth is 1.4 with that haste, and 0.034 without."}}, "r²SCAN+rVV10": {"outcomes": {"50 °C": "no growth of Cu, with solid C favoured", "75 to 175 °C": "unlimited growth, with solid C favoured", "200 °C": "growth; the deposit rises steeply with a longer dose of Cu(P(CH3)3)(acac), to several layers", "225 to 650 °C": "unlimited growth, with solid C favoured"}, "°C": [100, 150, 200, 250, 300, 350, 400], "Cu in a cycle": [2.2, 71, 19, 1600, 85, 56, 230], "Cu from the precursor alone, with no sink for its carbon": [2600, 13000, 0, 0, 0, 0.0063, 0.011], "Cu from the precursor alone, if its residues can form solids, and its carbon graphite, with no barrier": [2600, 13000, 0, 0, 0, 0.01, 0.021], "atoms a nm² in a cycle with longer doses of Cu(P(CH3)3)(acac)": {"200 °C": {"times as long": [1, 10, 100], "Cu": [19, 22000, 550000]}}, "still_changing_in_the_last_cycle": "50 and 625 to 650 °C", "earlier_cycles_that_did_grow_where_the_last_doesn't,_if_ten_or_more": {"50 °C": 86}, "C left in broken ligands by its first dose": [4.6, 7.6, 13, 12, 17, 17, 16], "at_50_°C_where_the_cycles_give_no_growth": {"left_on_each_nm2": {"O*": 8.9, "CH3C(O)O*": 4.9, "CH2C(O)O*": 0.45, "CH3C(CH)O*": 0.21}, "most_limiting_step": "CH3C(O)CHC(CH2)O* + O* → CH3C(O)CHC(O)CH2O*, in the dose and purge of Cu(P(CH3)3)(acac). Its barrier on the bare face is 1.11 eV. Made ten times faster both ways, it raises the growth a few cycles later from 0.12 to 0.2, the most of 27 tried that pile up no residue. Over the last 20 of 200 more cycles the mean growth is 0.17 with that haste, and 0.071 without."}}, "optB88-vdW": {"outcomes": {"50 °C": "no growth of Cu, with solid CuO favoured", "75 to 125 °C": "unlimited growth, with solid C favoured", "150 °C": "unlimited growth", "175 to 650 °C": "unlimited growth, with solid C favoured"}, "°C": [100, 150, 200, 250, 300, 350, 400], "Cu in a cycle": [2100, 70000, 75000, 35000, 2800, 490, 680], "Cu from the precursor alone, with no sink for its carbon": [56000, 74000, 0.02, 0.01, 0.029, 0.029, 0], "the same if its residues can form solids": [56000, 74000, 0.025, 0.017, 0.029, 0.062, 0.11], "Cu from the precursor alone, if its residues can form solids, and its carbon graphite, with no barrier": [56000, 74000, 0.025, 0.017, 0.029, 0.062, 0.12], "still_changing_in_the_last_cycle": "75 and 600 to 625 °C", "earlier_cycles_that_did_grow_where_the_last_doesn't,_if_ten_or_more": {"50 °C": 49}, "C left in broken ligands by its first dose": [0.081, 0.45, 4.9, 16, 17, 15, 12], "at_50_°C_where_the_cycles_give_no_growth": {"left_on_each_nm2": {"O*": 8.9, "CH3C(O)O*": 5.8, "CuO(acac)*": 0.18}, "most_limiting_step": "Cu(P(CH3)3)(acac)* + O* → Cu(CH3C(O)CHC(CH2)O)(P(CH3)3)* + OH*, in the dose and purge of Cu(P(CH3)3)(acac). Its barrier on the bare face is 0.49 eV. Made ten times faster both ways, it raises the growth a few cycles later from 0.0073 to 0.096, the most of 23 tried that pile up no residue. Over the last 20 of 200 more cycles the mean growth is 0.11 with that haste, and 0.0077 without."}}, "RPBE": {"outcomes": {"50 to 375 °C": "no growth of Cu, with solid Cu2O favoured", "400 to 650 °C": "no growth of Cu"}, "°C": [100, 150, 200, 250, 300, 350, 400], "Cu in a cycle": [0, 0, 0, 0, 0, 0, 0], "Cu from the precursor alone, with no sink for its carbon": [0, 0, 0, 0, 0, 0, 0], "Cu from the precursor alone, if its residues can form solids, and its carbon graphite, with no barrier": [0, 0, 0, 0, 0, 0, 0], "C left in broken ligands by its first dose": [0, 0, 0, 0, 0, 0, 0], "at_400_°C_where_the_cycles_give_no_growth": {"left_on_each_nm2": {"O*": 6.7}, "most_limiting_step": "Cu(P(CH3)3)(acac)* → Cu(P(CH3)3)* + acac*, in the dose and purge of Cu(P(CH3)3)(acac). Its barrier on the bare face is 0.37 eV. Made ten times faster both ways, it raises the growth a few cycles later from 8.6e-06 to 8.6e-05, the most of 40 tried that pile up no residue. Over the last 20 of 200 more cycles the mean growth is 8.6e-05 with that haste, and 8.6e-06 without."}}, "rev-vdW-DF2, if every adsorbate crowds every other": {"50 to 175 °C": "no growth of Cu, with solid CuO favoured", "200 to 225 °C": "no growth of Cu, with solid C favoured", "250 to 275 °C": "unlimited growth, with solid C favoured", "300 to 375 °C": "no growth of Cu, with solid CuO favoured", "400 to 425 °C": "no growth of Cu, with solid Cu2O favoured", "450 to 650 °C": "unlimited growth, with solid C favoured"}}, "one_simulated_cycle": {"about": "Cycle 63 of rev-vdW-DF2's simulation at 75 °C, on each nm². Only the largest amounts are given.", "doses": [{"dose": "Cu(P(CH3)3)(acac)", "gases_given_off_less_taken_up": {"Cu(P(CH3)3)(acac)(g)": -66, "P(CH3)3(g)": 66, "Cu(acac)2(g)": 32, "H2O(g)": 3.3, "CO2(g)": 1.4, "CH3C(O)CHCO(g)": 1.3, "CO(g)": 1.3}, "left_after_its_purge": {"O*": 1.8, "CH3C(CH)O*": 0.97, "CH3C(O)O*": 0.63, "P(CH3)3*": 0.51, "CH3C(O)CHC(CH2)O*": 0.45, "Cu(CH3C(O)CHC(CH2)O)(P(CH3)3)*": 0.11}}, {"dose": "O2", "gases_given_off_less_taken_up": {"O2(g)": -5.6, "CH3C(O)CHO(g)": 1.5, "CO2(g)": 1.4, "H2O(g)": 0.74, "HCHO(g)": 0.29}, "left_after_its_purge": {"O*": 8.7, "P(CH3)3*": 0.62, "CH3C(O)O*": 0.3, "CH2C(O)O*": 0.052}}]}, "simulated_window_up_to_400_°C": {"rev-vdW-DF2": "none", "r²SCAN+rVV10": "none", "optB88-vdW": "none", "RPBE": "none", "agreement": "No functional has one.", "rev-vdW-DF2, if every adsorbate crowds every other": "none"}}